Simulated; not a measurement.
{"material": "amorphous SiO₂/largely crystalline HfO₂ with an oxide layer of 75% W and 25% Na", "family": "dipole layers between amorphous silica and largely crystalline hafnia", "design": {"dopant": "W", "codopant": "Na", "share": 25}, "added_cations_1e14_per_cm2": {"Na": 1.81, "W": 5.44}, "method": "Learned potentials made this structure. NEP89 quenched the two films, and PET-MAD relaxed them, and then, with every mass set to 25 u, melted the middle of the stack at 5000 K, held it at 3200 K for 4.5 ps, cooled it to 1400 K in 9 ps and then to 100 K, and relaxed it. r²SCAN at 500 eV (PAW, Γ point, dipole correction) then relaxed it for up to 12 steps, towards 0.12 eV/Å. Atoms tagged 0 stayed where the potentials put them, and those tagged 2 moved as one body. The undoped stacks' and crystalline oxides' values were calculated beforehand in the DFT code, with the same PAW files. A threshold shift is the vacuum step of a blank, which is the same stack with a layer of HfO₂, less this stack's.", "check_against_measurements": "This method missed its check: for six elements, differences between mean shifts were 0.32 V off, where 0.25 was allowed and predicting no change gives 0.44. That supports a large change's direction, and not its size. The other quantities are unchecked. No measured shift was compared for Na. No measured shift was compared for W.", "limits": "There is no silicon channel, gate metal or fixed charge, and the layer was put at the interface by hand. The potentials have no explicit long-range electrostatics. PET-MAD's energies favour large dipoles more than r²SCAN's do, so it probably exaggerates differences between layers. The slab's free faces can set its gap. The melt's height is fixed by an assumed volume for each oxide, which the added thickness mostly repeats.", "note": "This is one small glass. Its step scatters from glass to glass by 0.6 to 1.2 V, depending on the layer, so only the mean of many is a prediction. A state's shares are as the DFT code divides it among the atoms, and another division would give other shares.", "zero_of_the_shifts": "The blank only adds HfO₂ to HfO₂, which should shift nothing, yet its vacuum step lies 0.26 ± 0.05 V from that of the stack with no layer, for an unknown cause. So the zero of these shifts is unsure by about that much, and those from the blank were mostly more negative than the measured ones.", "threshold_shift_of_all_cells_V": {"mean": -0.614, "standard_error": 0.08, "cells": 126, "mean_from_the_stack_with_no_layer": -0.355}, "r2SCAN": {"vacuum_step_hafnia_less_silica_eV": -1.324, "slab_gap_eV": 2.174, "highest_filled_state_shares": {"Si": 0.05, "O": 0.94, "Hf": 0.0, "W": 0.0, "Na": 0.01}, "lowest_empty_state_shares": {"Si": 0.0, "O": 0.38, "Hf": 0.04, "W": 0.58, "Na": 0.0}, "threshold_shift_V": -0.542, "largest_force_left_eV_per_angstrom": 0.203, "dopants": {"Na": {"effective_coordination_number": 4.17, "oxygen_bond_angstrom": 2.362, "share_of_its_oxygens_on_Si": 0.6, "share_of_its_oxygens_on_Hf": 0.3}, "W": {"effective_coordination_number": 4.58, "oxygen_bond_angstrom": 1.854, "share_of_its_oxygens_on_Si": 0.07, "share_of_its_oxygens_on_Hf": 0.7}}, "Si_O_Si_bridges": 46, "oxygens_on_one_Si": 4, "O_O_bonds": 0}, "structure_from_the_learned_potentials": {"cell_angstrom": [10.5, 10.5, 30.0], "elements": "Si O O O O Si O Si O O O O O O O O Si O O O O Si Si O Si Si Si Si O O O O O O O O O Si O O O Si Si O O O Si O Si Si Si Si O O Si O O O O O O O Si Si O O Si Si O Si O O O O O O O Hf O O O O O O Hf Hf Hf Hf Hf Hf Hf O O Hf Hf Hf Hf Hf Hf Hf Hf Hf Hf O O O O O Hf O O O Hf O O Hf O O O O O O O O O O O O O Hf O O Hf O O O O O Hf O O O O O O W O W Na O O O Na O O O O O O W O O O O O W W O O W O", "tags": "000001100110010111111111100010001000000110111110011101001001010011111110221112121112121112222121111112212212211121221112221222122211222211122112111111111111111111111111111", "positions_angstrom": [[9.438, 1.567, 7.292], [3.667, 6.087, 7.452], [10.252, 8.343, 5.672], [7.912, 2.169, 7.445], [0.241, 3.894, 8.573], [0.874, 7.79, 11.896], [5.81, 0.811, 13.56], [0.986, 3.529, 7.2], [6.335, 0.138, 7.207], [6.742, 5.874, 11.508], [4.741, 1.112, 11.218], [3.45, 8.221, 8.975], [4.907, 9.695, 5.315], [1.377, 1.888, 10.905], [9.073, 8.654, 8.171], [2.772, 5.145, 11.315], [1.368, 4.966, 11.946], [7.347, 1.334, 11.522], [0.104, 4.86, 10.929], [3.941, 9.645, 12.949], [2.449, 8.09, 11.626], [6.332, 7.146, 10.597], [7.389, 1.025, 13.138], [0.828, 6.382, 12.734], [9.816, 4.783, 9.562], [6.342, 1.71, 7.562], [2.511, 9.424, 8.385], [1.383, 8.343, 5.875], [0.218, 8.895, 12.924], [2.467, 2.821, 7.322], [5.47, 8.047, 7.255], [5.261, 2.635, 6.746], [6.08, 3.481, 11.204], [9.355, 0.16, 6.512], [1.267, 4.969, 6.526], [10.402, 2.577, 6.436], [9.43, 6.233, 8.912], [3.481, 10.419, 5.727], [10.253, 1.352, 8.686], [1.732, 10.273, 9.488], [5.537, 6.546, 9.314], [2.72, 5.62, 6.205], [4.375, 0.673, 12.748], [8.345, 4.168, 10.006], [6.024, 1.847, 9.134], [4.127, 6.994, 13.496], [1.586, 2.063, 12.536], [7.583, 8.795, 5.926], [6.082, 9.27, 6.391], [6.051, 1.913, 10.72], [3.915, 8.142, 12.348], [9.193, 7.714, 9.492], [2.229, 6.995, 5.441], [10.03, 0.074, 10.992], [9.071, 9.065, 6.583], [2.196, 9.582, 5.156], [8.532, 10.348, 13.221], [1.453, 8.596, 7.481], [3.56, 4.339, 5.539], [7.733, 7.89, 10.232], [3.37, 10.364, 7.367], [10.449, 7.89, 10.54], [4.518, 7.212, 8.264], [3.714, 2.834, 6.226], [4.855, 7.545, 17.518], [8.237, 4.217, 12.71], [10.048, 10.358, 12.616], [7.434, 4.41, 11.329], [0.482, 1.054, 13.218], [0.576, 0.807, 9.982], [3.087, 1.632, 13.076], [3.457, 1.497, 5.296], [0.262, 9.888, 22.817], [3.766, 2.114, 23.025], [9.933, 4.651, 14.857], [0.535, 0.107, 18.751], [5.591, 8.663, 21.218], [7.265, 0.642, 24.406], [5.362, 0.519, 20.06], [7.261, 9.887, 22.819], [4.013, 8.652, 19.353], [5.555, 3.454, 21.213], [2.06, 3.578, 21.058], [5.513, 7.048, 24.837], [7.192, 4.528, 20.638], [3.764, 0.64, 24.404], [8.698, 2.356, 18.318], [7.196, 9.989, 20.612], [8.985, 6.725, 18.768], [2.013, 8.479, 23.301], [9.014, 3.232, 23.321], [9.012, 4.606, 24.79], [2.015, 1.792, 24.841], [5.546, 7.129, 19.561], [5.514, 8.478, 23.301], [0.379, 9.606, 20.582], [1.795, 1.772, 18.908], [6.568, 4.641, 17.211], [4.412, 6.823, 15.473], [3.914, 4.38, 20.458], [3.776, 9.99, 20.781], [7.263, 5.898, 24.416], [3.763, 5.899, 24.415], [4.307, 6.233, 20.768], [9.013, 7.047, 24.836], [5.512, 9.853, 24.768], [1.699, 3.326, 17.136], [2.011, 4.606, 24.79], [5.514, 3.23, 23.322], [4.563, 2.011, 16.419], [7.112, 6.571, 17.648], [2.553, 5.217, 18.857], [0.263, 5.898, 24.414], [6.482, 2.42, 18.19], [3.761, 4.638, 22.836], [0.264, 0.642, 24.404], [8.994, 9.05, 21.204], [7.442, 6.472, 20.303], [5.475, 10.111, 17.376], [0.262, 4.64, 22.835], [5.513, 4.606, 24.79], [7.264, 4.64, 22.835], [1.984, 8.659, 21.168], [0.264, 2.117, 23.026], [9.016, 9.851, 24.769], [2.012, 7.048, 24.835], [0.352, 9.401, 16.103], [3.764, 7.362, 23.02], [0.262, 7.361, 23.018], [9.014, 8.477, 23.302], [8.259, 0.863, 19.588], [8.897, 3.49, 21.233], [2.015, 3.23, 23.321], [9.014, 1.79, 24.843], [7.263, 7.361, 23.018], [7.265, 2.116, 23.027], [0.072, 2.848, 19.213], [7.01, 8.704, 19.0], [0.172, 4.279, 20.72], [5.516, 1.791, 24.844], [2.014, 9.853, 24.77], [8.234, 4.382, 18.841], [5.607, 4.921, 19.086], [3.759, 9.887, 22.816], [9.69, 1.176, 17.052], [6.89, 8.586, 17.019], [9.979, 8.548, 18.93], [1.678, 5.088, 17.318], [4.59, 4.882, 12.321], [7.172, 5.215, 15.042], [0.0, 5.711, 17.528], [7.959, 2.154, 14.136], [0.165, 7.063, 14.929], [3.762, 2.499, 19.004], [3.486, 8.667, 15.769], [2.44, 5.998, 15.956], [6.232, 8.024, 15.458], [3.069, 0.282, 17.946], [1.941, 8.065, 17.872], [8.366, 3.967, 14.616], [8.085, 3.362, 16.465], [8.781, 8.036, 16.969], [10.243, 6.044, 20.168], [1.296, 3.609, 12.912], [5.242, 8.046, 11.384], [3.373, 8.944, 17.556], [9.796, 9.827, 17.364], [4.931, 5.072, 16.238], [2.084, 0.697, 20.589], [4.984, 1.395, 17.946], [7.888, 10.116, 16.724]]}, "structure_after_r2SCAN": {"cell_angstrom": [10.5, 10.5, 30.0], "elements": "Si O O O O Si O Si O O O O O O O O Si O O O O Si Si O Si Si Si Si O O O O O O O O O Si O O O Si Si O O O Si O Si Si Si Si O O Si O O O O O O O Si Si O O Si Si O Si O O O O O O O Hf O O O O O O Hf Hf Hf Hf Hf Hf Hf O O Hf Hf Hf Hf Hf Hf Hf Hf Hf Hf O O O O O Hf O O O Hf O O Hf O O O O O O O O O O O O O Hf O O Hf O O O O O Hf O O O O O O W O W Na O O O Na O O O O O O W O O O O O W W O O W O", "tags": "000001100110010111111111100010001000000110111110011101001001010011111110221112121112121112222121111112212212211121221112221222122211222211122112111111111111111111111111111", "positions_angstrom": [[9.438, 1.567, 7.292], [3.667, 6.087, 7.452], [10.252, 8.343, 5.672], [7.912, 2.169, 7.445], [0.241, 3.894, 8.573], [0.83, 7.839, 11.833], [5.755, 0.775, 13.514], [0.986, 3.529, 7.2], [6.335, 0.138, 7.207], [6.699, 5.894, 11.509], [4.687, 1.166, 11.187], [3.45, 8.221, 8.975], [4.907, 9.695, 5.315], [1.366, 1.92, 10.903], [9.073, 8.654, 8.171], [2.753, 5.17, 11.246], [1.362, 5.008, 11.909], [7.297, 1.278, 11.47], [0.073, 4.867, 10.932], [3.846, 9.677, 12.84], [2.361, 8.182, 11.446], [6.293, 7.155, 10.582], [7.329, 1.006, 13.088], [0.832, 6.44, 12.684], [9.808, 4.783, 9.554], [6.342, 1.71, 7.562], [2.511, 9.424, 8.385], [1.383, 8.343, 5.875], [0.215, 8.947, 12.891], [2.467, 2.821, 7.322], [5.47, 8.047, 7.255], [5.261, 2.635, 6.746], [6.094, 3.479, 11.248], [9.355, 0.16, 6.512], [1.267, 4.969, 6.526], [10.402, 2.577, 6.436], [9.43, 6.233, 8.912], [3.481, 10.419, 5.727], [10.253, 1.352, 8.686], [1.736, 10.291, 9.482], [5.521, 6.519, 9.308], [2.72, 5.62, 6.205], [4.316, 0.698, 12.703], [8.326, 4.185, 10.007], [6.006, 1.881, 9.124], [3.859, 7.007, 13.282], [1.561, 2.114, 12.53], [7.583, 8.795, 5.926], [6.082, 9.27, 6.391], [6.02, 1.93, 10.703], [3.812, 8.2, 12.185], [9.147, 7.71, 9.474], [2.229, 6.995, 5.441], [10.02, 0.115, 10.986], [9.071, 9.065, 6.583], [2.196, 9.582, 5.156], [8.511, 10.375, 13.207], [1.453, 8.596, 7.481], [3.56, 4.339, 5.539], [7.686, 7.888, 10.199], [3.37, 10.364, 7.367], [10.365, 7.93, 10.529], [4.518, 7.212, 8.264], [3.714, 2.834, 6.226], [4.064, 7.577, 17.202], [8.263, 4.31, 12.7], [10.031, 10.41, 12.606], [7.421, 4.446, 11.325], [0.447, 1.113, 13.215], [0.583, 0.825, 9.979], [3.054, 1.67, 13.069], [3.457, 1.497, 5.296], [-0.509, 10.002, 22.497], [2.995, 2.228, 22.705], [9.822, 4.432, 15.087], [-0.153, 0.171, 18.437], [4.813, 8.733, 20.895], [6.494, 0.756, 24.086], [4.625, 0.58, 19.726], [6.49, 10.002, 22.498], [3.253, 8.762, 18.999], [4.774, 3.585, 20.885], [1.311, 3.693, 20.77], [4.742, 7.163, 24.516], [6.433, 4.634, 20.331], [2.993, 0.754, 24.084], [7.994, 2.411, 18.117], [6.442, 10.049, 20.32], [8.263, 6.848, 18.485], [1.242, 8.593, 22.981], [8.242, 3.346, 23.001], [8.24, 4.72, 24.47], [1.243, 1.906, 24.521], [4.767, 7.206, 19.223], [4.742, 8.593, 22.981], [-0.39, 9.722, 20.277], [1.054, 1.846, 18.526], [6.004, 4.743, 16.912], [3.746, 6.82, 15.231], [3.127, 4.444, 20.069], [3.003, 10.08, 20.455], [6.491, 6.012, 24.096], [2.991, 6.013, 24.095], [3.427, 6.32, 20.319], [8.241, 7.162, 24.516], [4.74, 9.967, 24.448], [0.958, 3.177, 16.797], [1.24, 4.72, 24.47], [4.743, 3.344, 23.002], [3.964, 2.138, 16.12], [6.398, 6.701, 17.363], [1.647, 5.116, 18.441], [-0.508, 6.012, 24.094], [5.792, 2.454, 17.982], [2.99, 4.752, 22.516], [-0.507, 0.756, 24.084], [8.225, 9.099, 20.9], [6.644, 6.564, 20.005], [4.742, 10.18, 17.038], [-0.509, 4.754, 22.515], [4.742, 4.721, 24.47], [6.492, 4.754, 22.515], [1.215, 8.777, 20.841], [-0.508, 2.231, 22.706], [8.245, 9.965, 24.449], [1.241, 7.162, 24.514], [-0.358, 9.592, 15.778], [2.992, 7.476, 22.699], [-0.509, 7.476, 22.698], [8.242, 8.591, 22.981], [7.602, 0.876, 19.343], [8.145, 3.6, 20.905], [1.244, 3.345, 23.001], [8.243, 1.905, 24.523], [6.492, 7.475, 22.698], [6.494, 2.23, 22.707], [-0.646, 2.947, 18.929], [6.246, 8.796, 18.691], [-0.566, 4.404, 20.407], [4.745, 1.905, 24.523], [1.243, 9.967, 24.45], [7.51, 4.486, 18.551], [4.875, 5.008, 18.703], [2.987, 10.001, 22.496], [8.989, 1.288, 16.821], [6.186, 8.73, 16.733], [9.228, 8.671, 18.646], [0.787, 4.965, 16.886], [4.543, 4.879, 12.339], [7.114, 5.362, 14.929], [-0.772, 5.817, 17.281], [7.842, 2.212, 14.017], [0.271, 7.599, 14.836], [3.033, 2.572, 18.673], [2.674, 8.649, 15.421], [1.803, 5.922, 15.729], [5.531, 8.111, 15.204], [2.358, 0.379, 17.558], [1.154, 8.236, 17.535], [8.197, 4.001, 14.583], [7.456, 3.352, 16.266], [8.072, 8.182, 16.671], [9.47, 6.176, 19.91], [1.291, 3.668, 12.9], [5.203, 8.09, 11.324], [2.627, 9.027, 17.204], [9.088, 9.935, 17.067], [4.524, 5.098, 15.694], [1.37, 0.808, 20.253], [4.283, 1.484, 17.657], [7.186, 10.264, 16.442]]}, "run_times": ["melt and quench of 2 cells with the learned potential PET-MAD, 64 runs (171 atoms): 2,325 to 6,696 s each on 4 vCPUs (AMD EPYC, Intel Xeon).", "r²SCAN relaxation, 127 runs (171 atoms): 141 to 1,203 s each on 16 vCPUs (AMD EPYC, Intel Xeon).", "HSE06 single point, 4 runs (171 atoms): 728 to 1,085 s each on 16 vCPUs (AMD EPYC, Intel Xeon)."]}